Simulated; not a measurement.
{"formula": "SrY2Si3O10", "space_group": "P-1", "property": "point defect", "of": {"defect": "Nd on Y's site", "site": ["Y", "2i", 0.3609, 0.7458, 0.9927]}, "method": {"name": "r²SCAN supercell at one k-point, searched from several starting structures in PBEsol, corrected for its size, and set against HSE06's band edges, with the 4f electrons of Nd held in the core, as many as Nd³⁺ has", "program": "VASP 6.6.1, with our DFT code for the band edges and the permittivity, and pydefect 0.10.1 for the correction", "known_error": "This sort of defect wasn't checked systematically, but donors' levels deeper than 0.1 eV were 0.4 eV from measured ones on average, and anion vacancies' 0.6 eV; any level at which the 4f shell of Nd gains or loses an electron is missing, and so is any charge that needs one; formation energies were 0.5 eV off for Schottky and Frenkel pairs, nearly all in halides, and a like calculation of neutral oxygen vacancies was 0.8 eV off."}, "notes": ["The 4f electrons of Nd are held in the core, so any band edge, level or trapping that they would bring is left out.", "O₂ is taken as no richer than at 1000 K and 1 bar, and all else is at 0 K.", "An electron that might trap itself beside it wasn't sought. Only the nearest neighbours are listed, so longer bonds may be left out. HSE06 often makes so wide a gap too narrow, by a few tenths of an eV or, in the widest, by over 2 eV, so levels may lie further from one edge or both than is given, and one just inside the true gap may be missed. The edges' error also passes into the formation energies of charged states, and of those with a shallow or localised carrier.", "The remaining notes are on the crystal's structure and ground state.", "The gap in r²SCAN is typically 20 to 30% too narrow, by our tests."], "caution": "Some of these results are doubtful; see the notes after them.", "values": {"host_band_gap_eV": 6.82, "stable_charges": [0], "further_charges_may_be_stable": true, "transition_levels": [], "formation_energy_with_fermi_level_at_valence_band_top_eV": {"0": 0.01}, "formation_energy_with_fermi_level_in_mid_gap_eV": 0.01, "growth_for_these_energies": {"favours_the_defect": "most", "chemical_potentials_from_elements_at_0_K_eV": {"Nd": -8.24, "Y": -8.61}, "in_equilibrium_with": ["solid SrSiO₃ from the Materials Project", "solid Nd₂Si₂O₇ from the Materials Project"]}}, "structure": {"cell": {"a": 6.763, "b": 6.901, "c": 9.281, "alpha": 72.31, "beta": 86.39, "gamma": 88.05}, "sites": [["Sr", "2i", 0.0977, 0.4057, 0.3179], ["Y", "2i", 0.3406, 0.237, 0.6903], ["Y", "2i", 0.3609, 0.7458, 0.9927], ["Si", "2i", 0.1651, 0.8583, 0.3319], ["Si", "2i", 0.1726, 0.2272, 0.0412], ["Si", "2i", 0.3791, 0.755, 0.6273], ["O", "2i", 0.0303, 0.2781, 0.618], ["O", "2i", 0.0329, 0.7088, 0.0371], ["O", "2i", 0.1153, 0.0855, 0.2195], ["O", "2i", 0.2397, 0.8859, 0.4883], ["O", "2i", 0.2698, 0.5445, 0.7169], ["O", "2i", 0.3184, 0.3994, 0.0656], ["O", "2i", 0.3226, 0.1029, 0.9546], ["O", "2i", 0.3308, 0.7427, 0.2506], ["O", "2i", 0.3862, 0.8945, 0.7404], ["O", "2i", 0.4116, 0.2929, 0.4482]], "relaxed_in": "r²SCAN", "starting_structure": "a measured one from the Crystallography Open Database"}, "ground_state": {"method": "r²SCAN", "program": "our DFT code", "energy_above_hull_meV_per_atom": 0, "magnetic_order": "none"}, "notes_on_the_results": {"notes": ["Charges from +2 to −2 were calculated, in a supercell of 64 atoms whose images lie 9.5 Å apart. There, at one mean-value k-point, away from Γ, VASP relaxed 20 defect structures with PBEsol, and then, with r²SCAN, the best at each charge that the defect held. A relaxation stops, often at its first step in the second functional, once it is predicted to gain under 4 meV more in the first or 8 meV in the second, and that gain is counted. One that runs out of steps may have up to 50 meV left. The size correction (after Kumagai and Oba) uses a static permittivity of 8.7 to 11.2 by axis. Of two sites it is on the one that is lowest at a charge of 0, by 0.31 eV in PBEsol. Its other charges were started only there, and on another site its levels may differ.", "Aligned by the mean electrostatic potential, HSE06's valence-band top lies 0.81 eV below r²SCAN's, and its conduction-band bottom 0.26 eV above r²SCAN's, whose gap is 5.74 eV with the supercell's settings. Unless it is said below, a deep level stays put while those edges move, so its depth changes by that edge's shift.", "At a charge of 0, it has 7 O at 2.32 to 2.61 Å, where Y had 7 O at 2.24 to 2.55 Å. At a charge of −1, with one unpaired electron and 74% of the atoms' spin on two Y, it has 7 O at 2.33 to 2.68 Å, where Y had 7 O at 2.24 to 2.55 Å. At a charge of +1 the defect has the localised hole. 78% of its orbital is on one O, with 8% on another O nearby. The first O's bond to Si, of 1.59 Å, lengthens by 0.08 Å, its bond to Y, of 2.22 Å, lengthens by 0.24 Å, and its bond to Sr, of 2.88 Å, lengthens by 0.04 Å.", "The following capture's numbers are only for information, and aren't settled, since the energy of one of its two charges isn't. At a charge of +1 the defect can capture an electron from the conduction-band bottom, which frees 5.75 eV. The atoms then move, by 2.7 amu^½ Å in mass-weighted distance, and give 1.39 eV to phonons, so the emission peaks at 4.36 eV. Of that relaxation, 0.46 eV is the correction for the cell's size, mostly for the ions' polarisation beyond it. The motion and its forces are only those within the cell. By the forces that set off that motion, the phonons' mean energy is 72 meV, and so the Huang–Rhys factor is 19. That makes the band 0.74 eV wide at half its height in the cold, and 0.79 eV at 300 K. The two states' parabolas cross 3.4 eV up, which is the classical barrier to capture without light. Any error in HSE06's gap passes into these energies.", "At a charge of −1, but for the move of the conduction-band bottom to HSE06's, electrons are bound hardly more deeply than in the perfect crystal, if at all, and may lie on the host. So that charge isn't counted. A hole traps itself beside it by 1.06 eV, and in the perfect crystal by 1.02 eV, so the defect hardly binds it, and the energy and levels at a charge of +1 aren't counted. Whether a charge more negative than 0 is stable isn't known, since that turns on an energy that this method can't give.", "These numbers aren't settled, and are only for information. With the Fermi level at the valence-band top, the formation energy came out at −0.09 eV at a charge of +2, −1.05 eV at +1, 6.68 eV at −1 and 13.60 eV at −2. A localised carrier's energy is from an orbital of the distorted cell without it, and moves with its band edge from r²SCAN to HSE06. Counted from the valence-band top, the runs put the level (+1/0) at 1.06 eV and the level (0/−1) at 6.67 eV."]}, "run_times": {"this_property": ["Our DFT code, r²SCAN single point (32 atoms, 24 k-points): 6 s on 16 vCPUs (AMD EPYC).", "Our DFT code, HSE06 single point with band energies (32 atoms, 18 k-points, bands at 1 k-point): 2.8 min on 16 vCPUs (AMD EPYC).", "Our DFT code, r²SCAN single point with band energies (32 atoms, 54 k-points, bands at 4 k-points): 13 s on 16 vCPUs (Intel Xeon).", "Our DFT code, r²SCAN DFPT Γ-point phonons, permittivity and Born charges with their ground state (32 atoms, 24 k-points, further k-points of its own for the field's response): 86 s on 16 vCPUs (AMD EPYC).", "pydefect, finite-size charge corrections, 25 runs: 2 to 4 s each on 4 vCPUs, summing to 54 s.", "Its runs, timed or not, include those on the perfect crystal, and any on an element, but not those behind its hull of competing phases."]}}